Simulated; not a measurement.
{"formula": "RbK2Au3Sb2", "space_group": "R-3m", "property": "refractive index and optical absorption", "method": {"name": "r²SCAN with spin–orbit coupling, by independent particles, with the shift that would give HSE06's gap without the coupling, and without excitons, local fields or phonons", "program": "dft", "known_error": "In our tests it missed 15 measured gaps of compounds of Tl, Pb or Bi by 0.4 eV on average, mostly too low, and eight refractive indices were 4% too high."}, "notes": ["Each transition is smeared by 0.1 eV, which limits how well an onset is placed.", "The onsets share the error of HSE06's gap. In our tests on 150 semiconductors to which it gave 1 to 4 eV, HSE06 missed the measured gap by 0.3 eV on average, and was up to about 1 eV too narrow in ionic ones.", "The remaining notes are on the crystal's structure and ground state.", "Without spin–orbit coupling, a narrow gap in r²SCAN+rVV10 of a compound of Sb, Te, Hg or Tl can be too wide as well as too narrow.", "With spin–orbit coupling a gap in r²SCAN+rVV10 is usually too narrow, so it needn't be nearer the real one than the gap without."], "values": {"refractive_index_at_long_wavelengths": 3.19, "electronic_permittivity": 10.2, "refractive_index_at_589_nm": 4.38, "refractive_index_at_589_nm_by_polarisation": {"across c": 4.23, "along c": 4.73}, "birefringence_at_long_wavelengths": 0.1, "birefringence_at_589_nm": 0.493, "abbe_number": null, "onset_of_direct_absorption_at_1_per_μm_eV": 1.24, "onset_above_band_gap_eV": 0.12, "onset_of_direct_absorption_at_10_per_μm_eV": 1.88, "direct_absorption_at_589_nm_per_μm": 19, "efficiency_of_an_ideal_solar_cell_0.5_μm_thick_by_direct_absorption_percent": 28.9}, "structure": {"cell": {"a": 6.213, "c": 21.608}, "sites": [["Rb", "3a", 0, 0, 0], ["K", "6c", 0, 0, 0.4205], ["Au", "9d", 0.5, 0, 0.5], ["Sb", "6c", 0, 0, 0.2586]], "relaxed_in": "r²SCAN+rVV10", "starting_structure": "a calculated one from the Open Quantum Materials Database"}, "ground_state": {"method": "r²SCAN+rVV10", "program": "dft", "energy_above_hull_meV_per_atom": 0, "magnetic_order": "none"}, "notes_on_the_results": {"notes": ["Every transition is moved up by 0.27 eV, which without the coupling would make the least direct gap 1.48 eV, as in HSE06. The coupling narrows r²SCAN's least direct gap by 0.31 eV, to 0.90 eV, which the shift makes 1.17 eV. It narrows r²SCAN's band gap by 0.27 eV, and the same change turns the 1.38 eV in HSE06 into 1.11 eV.", "Some polarisation reaches 1 per μm at 1.20 eV, and at 1.87 eV all of them do, a spread of 0.66 eV. By axis, it is first reached at 1.20 eV across c and 1.87 eV along c.", "Up to 8 eV, the mean ε₂, smoothed by 0.1 eV, has a peak of 17 at 2.5 eV.", "Light of 589 nm lies above the direct gap, so the index there is the real part of a complex one, which we haven't tested and which can change fast with the wavelength. The mean index doesn't rise from 656 nm to 486, where it is 4.13 and 3.80, so it has no Abbe number.", "Sunlight (AM1.5G) offers 43.9 mA/cm² above the band gap of 1.11 eV, of which a film 500 nm thick on a mirror, with no reflection at its front, absorbs 38.4 by direct transitions. With only the radiative loss of a perfect absorber with that gap, a film's efficiency would be 28.9%.", "Without the coupling, by the same functional and shift, absorption would reach 1 per μm at 1.49 eV, which is 0.11 eV above its band gap of 1.38 eV; the spread between polarisations would be 0.55 eV; at 589 nm the absorption would be 16 per μm and the index 4.49; a film's efficiency would be 28.6%."]}, "run_times": {"this_property": ["r²SCAN single point, 2 runs (8 atoms): 10 s (50 k-points) and 16 s (196 k-points) on 4 vCPUs (Intel Xeon).", "r²SCAN single point with band energies, 2 runs (8 atoms, 50 k-points): 13 s (bands at 26 k-points) and 30 s (bands at 49 k-points) on 4 vCPUs (Intel Xeon).", "HSE06 single point with band energies (8 atoms, 108 k-points, bands at 3 k-points): 37 s on 16 vCPUs (AMD EPYC).", "r²SCAN+SOC single point with band energies (8 atoms, 50 k-points, with a search for the band edges over many further k-points): 9 s on 16 vCPUs (Intel Xeon).", "r²SCAN+SOC single point with independent-particle optics (8 atoms, 196 k-points, 5,292-point k-mesh for the optics, 200 bands): 8.8 min on 16 vCPUs (Intel Xeon).", "r²SCAN single point with independent-particle optics (8 atoms, 196 k-points, 5,292-point k-mesh for the optics, 100 bands): 62 s on 16 vCPUs (Intel Xeon).", "r²SCAN single point with independent-particle optics (8 atoms, 108 k-points, 100 bands, k·p interpolation between the k-points): 53 s on 4 vCPUs (Intel Xeon).", "Together these used 3.0 vCPU-hours."]}}